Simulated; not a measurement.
{"material": "amorphous SiO₂/largely crystalline HfO₂ with an oxide layer of 50% La and 50% Ra", "family": "dipole layers between amorphous silica and largely crystalline hafnia", "design": {"dopant": "La", "codopant": "Ra", "share": 50}, "added_cations_1e14_per_cm2": {"La": 3.63, "Ra": 3.63}, "method": "Learned potentials made this structure. NEP89 quenched the two films, and PET-MAD relaxed them, and then, with every mass set to 25 u, melted the middle of the stack at 5000 K, held it at 3200 K for 4.5 ps, cooled it to 1400 K in 9 ps and then to 100 K, and relaxed it. r²SCAN at 500 eV (PAW, Γ point, dipole correction) then relaxed it for up to 12 steps, towards 0.12 eV/Å. Atoms tagged 0 stayed where the potentials put them, and those tagged 2 moved as one body. The undoped stacks' and crystalline oxides' values were calculated beforehand in the DFT code, with the same PAW files. A threshold shift is the vacuum step of a blank, which is the same stack with a layer of HfO₂, less this stack's.", "check_against_measurements": "This method missed its check: for six elements, differences between mean shifts were 0.32 V off, where 0.25 was allowed and predicting no change gives 0.44. That supports a large change's direction, and not its size. The other quantities are unchecked. No measured shift was compared for Ra.", "limits": "There is no silicon channel, gate metal or fixed charge, and the layer was put at the interface by hand. The potentials have no explicit long-range electrostatics. PET-MAD's energies favour large dipoles more than r²SCAN's do, so it probably exaggerates differences between layers. The slab's free faces can set its gap. The melt's height is fixed by an assumed volume for each oxide, which the added thickness mostly repeats.", "note": "This is one small glass. Its step scatters from glass to glass by 0.6 to 1.2 V, depending on the layer, so only the mean of many is a prediction. A state's shares are as the DFT code divides it among the atoms, and another division would give other shares.", "zero_of_the_shifts": "The blank only adds HfO₂ to HfO₂, which should shift nothing, yet its vacuum step lies 0.26 ± 0.05 V from that of the stack with no layer, for an unknown cause. So the zero of these shifts is unsure by about that much, and those from the blank were mostly more negative than the measured ones.", "threshold_shift_of_all_cells_V": {"mean": -1.103, "standard_error": 0.084, "cells": 127, "mean_from_the_stack_with_no_layer": -0.842}, "r2SCAN": {"vacuum_step_hafnia_less_silica_eV": -0.156, "slab_gap_eV": 3.774, "highest_filled_state_shares": {"O": 0.94, "Si": 0.0, "Hf": 0.04, "Ra": 0.02, "La": 0.0}, "lowest_empty_state_shares": {"O": 0.6, "Si": 0.1, "Hf": 0.04, "Ra": 0.12, "La": 0.14}, "threshold_shift_V": -0.851, "largest_force_left_eV_per_angstrom": 0.581, "dopants": {"La": {"effective_coordination_number": 4.35, "oxygen_bond_angstrom": 2.363, "share_of_its_oxygens_on_Si": 0.4, "share_of_its_oxygens_on_Hf": 0.6}, "Ra": {"effective_coordination_number": 6.21, "oxygen_bond_angstrom": 2.794, "share_of_its_oxygens_on_Si": 0.12, "share_of_its_oxygens_on_Hf": 0.88}}, "Si_O_Si_bridges": 44, "oxygens_on_one_Si": 7, "O_O_bonds": 0}, "structure_from_the_learned_potentials": {"cell_angstrom": [10.5, 10.5, 30.0], "elements": "O Si O Si O O O O O O Si O Si O O O O Si O Si O O O Si O O Si O O O O Si Si Si O O Si O Si O O O O O O O Si Si Si O Si O Si Si O Si O O O O Si O Si Si O O O O O O Si O O Hf O O Hf Hf Hf Hf O Hf O O Hf O Hf Hf Hf Hf O Hf O O O Hf O O Hf Hf O O O O O O O O O O O Hf Hf O O O O O Hf O Hf Hf O Hf Hf O O O Hf O O O O O O O Hf O O O O O O O O O Ra O O La O La O La La O O O Ra Ra O Ra", "tags": "011100111010010010100100011001100000111000110001110100000111101111111011211212222112122221111221122112222122121211212221211211122221121111121211111111111111111111", "positions_angstrom": [[3.092, 1.121, 7.681], [9.864, 9.029, 11.194], [5.35, 6.104, 9.836], [8.274, 6.987, 12.939], [2.183, 6.984, 5.89], [3.866, 6.94, 7.93], [1.748, 1.862, 10.003], [9.926, 8.339, 9.739], [3.258, 0.031, 11.338], [9.058, 6.115, 8.599], [2.149, 9.5, 10.748], [5.565, 9.463, 7.522], [1.804, 0.98, 8.646], [0.421, 6.147, 10.669], [3.583, 2.873, 5.867], [0.832, 9.074, 6.528], [7.06, 1.159, 9.905], [8.568, 6.41, 7.088], [1.914, 9.92, 9.224], [7.041, 9.083, 8.084], [3.903, 4.361, 8.164], [9.407, 7.918, 12.255], [1.005, 6.893, 8.201], [4.42, 4.039, 6.65], [9.868, 6.897, 6.199], [7.295, 6.344, 11.753], [3.919, 5.83, 13.069], [9.535, 0.22, 5.52], [8.294, 2.97, 8.149], [7.393, 1.413, 21.03], [2.446, 7.926, 10.918], [8.001, 0.454, 6.053], [0.483, 0.132, 6.255], [3.167, 1.306, 6.076], [6.786, 10.088, 5.315], [8.024, 4.979, 6.466], [1.954, 6.398, 11.109], [8.181, 2.931, 14.137], [5.392, 3.079, 11.475], [7.524, 7.674, 7.33], [7.779, 2.079, 5.874], [0.487, 0.898, 7.702], [7.019, 9.023, 9.702], [9.073, 2.7, 10.774], [7.997, 10.326, 7.582], [5.934, 3.531, 6.856], [3.774, 6.914, 6.286], [7.851, 2.628, 9.759], [2.794, 1.653, 11.278], [0.77, 9.715, 11.635], [7.532, 3.424, 6.798], [5.03, 4.736, 12.088], [3.947, 5.738, 9.037], [5.308, 9.598, 5.925], [4.627, 8.132, 5.574], [0.841, 7.464, 6.677], [4.285, 0.281, 5.508], [7.338, 8.037, 13.776], [4.778, 7.038, 12.36], [6.533, 9.986, 12.089], [7.053, 9.691, 13.628], [4.343, 5.45, 5.822], [10.32, 6.825, 9.303], [5.762, 6.155, 11.374], [6.558, 3.517, 10.42], [2.366, 5.897, 12.614], [4.045, 2.569, 10.772], [2.841, 5.486, 10.147], [5.9, 9.947, 14.721], [1.712, 0.873, 5.443], [7.298, 10.285, 10.696], [5.61, 2.303, 12.833], [3.751, 3.212, 22.678], [2.821, 8.858, 17.657], [8.777, 10.107, 19.136], [8.952, 8.458, 24.633], [3.34, 10.267, 20.435], [10.249, 3.207, 24.261], [2.337, 8.46, 23.16], [5.001, 3.208, 24.263], [6.472, 10.208, 22.871], [8.367, 4.41, 17.82], [9.068, 2.768, 16.682], [9.001, 6.707, 22.675], [10.172, 10.036, 20.497], [8.952, 1.46, 24.633], [10.248, 6.707, 24.261], [10.25, 10.207, 24.262], [7.586, 1.458, 23.157], [9.417, 4.274, 15.077], [10.377, 1.405, 20.967], [3.33, 3.284, 20.345], [7.532, 8.4, 20.931], [9.001, 10.207, 22.676], [3.703, 8.461, 24.636], [6.651, 3.192, 20.265], [3.587, 0.122, 18.356], [3.702, 4.964, 24.637], [2.336, 4.961, 23.161], [8.651, 6.69, 20.52], [10.279, 7.998, 20.681], [0.893, 4.958, 24.683], [3.702, 1.461, 24.636], [8.952, 4.959, 24.634], [1.224, 6.71, 22.872], [2.487, 9.458, 15.865], [9.002, 3.208, 22.675], [6.145, 8.457, 24.681], [8.771, 3.309, 19.511], [6.474, 3.207, 22.872], [5.006, 1.754, 19.931], [5.0, 10.207, 24.262], [4.808, 1.828, 17.783], [1.372, 9.981, 19.347], [6.144, 1.458, 24.684], [6.401, 0.305, 18.006], [1.223, 3.208, 22.874], [1.223, 10.21, 22.873], [7.587, 4.958, 23.158], [0.382, 3.327, 14.295], [2.336, 1.459, 23.161], [1.37, 6.778, 20.403], [1.835, 7.172, 18.52], [7.586, 8.458, 23.158], [6.857, 10.322, 19.918], [5.049, 4.302, 20.562], [3.603, 3.386, 18.333], [3.751, 10.209, 22.677], [5.0, 6.707, 24.261], [6.472, 6.707, 22.87], [3.752, 6.711, 22.677], [7.543, 5.036, 21.085], [5.765, 1.996, 15.909], [0.894, 8.458, 24.685], [4.339, 7.648, 17.508], [2.6, 1.496, 21.087], [10.272, 3.337, 20.781], [6.538, 3.298, 18.26], [1.316, 3.304, 19.559], [0.894, 1.457, 24.685], [2.577, 8.388, 21.042], [6.144, 4.957, 24.683], [7.949, 6.272, 18.675], [7.401, 5.01, 16.103], [8.88, 10.298, 11.127], [5.116, 9.403, 20.233], [6.712, 7.592, 16.621], [8.399, 0.005, 14.016], [3.259, 1.806, 16.261], [6.093, 3.802, 14.623], [10.305, 5.461, 20.478], [7.765, 1.018, 16.172], [2.49, 5.145, 21.018], [3.738, 0.59, 14.572], [9.95, 1.906, 12.748], [4.159, 5.455, 14.569], [2.144, 1.888, 12.702], [10.088, 5.093, 16.842], [1.026, 1.606, 17.653], [5.03, 6.784, 20.333], [8.888, 5.85, 13.84], [2.361, 5.24, 16.777]]}, "structure_after_r2SCAN": {"cell_angstrom": [10.5, 10.5, 30.0], "elements": "O Si O Si O O O O O O Si O Si O O O O Si O Si O O O Si O O Si O O O O Si Si Si O O Si O Si O O O O O O O Si Si Si O Si O Si Si O Si O O O O Si O Si Si O O O O O O Si O O Hf O O Hf Hf Hf Hf O Hf O O Hf O Hf Hf Hf Hf O Hf O O O Hf O O Hf Hf O O O O O O O O O O O Hf Hf O O O O O Hf O Hf Hf O Hf Hf O O O Hf O O O O O O O Hf O O O O O O O O O Ra O O La O La O La La O O O Ra Ra O Ra", "tags": "011100111010010010100100011001100000111000110001110100000111101111111011211212222112122221111221122112222122121211212221211211122221121111121211111111111111111111", "positions_angstrom": [[3.092, 1.121, 7.681], [9.857, 9.194, 11.025], [5.356, 6.108, 9.826], [8.312, 7.199, 12.87], [2.183, 6.984, 5.89], [3.866, 6.94, 7.93], [1.726, 1.93, 9.934], [9.932, 8.43, 9.598], [3.237, 0.181, 11.336], [9.058, 6.115, 8.599], [2.18, 9.591, 10.755], [5.565, 9.463, 7.522], [1.804, 0.98, 8.646], [0.418, 6.274, 10.691], [3.583, 2.873, 5.867], [0.832, 9.074, 6.528], [6.988, 1.229, 9.819], [8.568, 6.41, 7.088], [1.982, 9.938, 9.206], [7.041, 9.083, 8.084], [3.903, 4.361, 8.164], [9.344, 8.15, 12.091], [1.005, 6.893, 8.201], [4.42, 4.039, 6.65], [9.868, 6.897, 6.199], [7.319, 6.449, 11.744], [3.965, 5.947, 13.055], [9.535, 0.22, 5.52], [8.294, 2.97, 8.149], [6.97, 2.124, 20.813], [2.483, 8.023, 10.966], [8.001, 0.454, 6.053], [0.483, 0.132, 6.255], [3.167, 1.306, 6.076], [6.786, 10.088, 5.315], [8.024, 4.979, 6.466], [1.966, 6.497, 11.118], [8.055, 3.434, 13.637], [5.342, 3.167, 11.477], [7.524, 7.674, 7.33], [7.779, 2.079, 5.874], [0.487, 0.898, 7.702], [7.012, 9.062, 9.692], [9.052, 2.778, 10.713], [7.997, 10.326, 7.582], [5.934, 3.531, 6.856], [3.774, 6.914, 6.286], [7.808, 2.68, 9.753], [2.753, 1.804, 11.224], [0.756, 9.835, 11.531], [7.532, 3.424, 6.798], [5.038, 4.828, 12.092], [3.947, 5.738, 9.037], [5.308, 9.598, 5.925], [4.627, 8.132, 5.574], [0.841, 7.464, 6.677], [4.285, 0.281, 5.508], [7.37, 8.219, 13.724], [4.801, 7.141, 12.304], [6.548, 10.127, 12.026], [6.963, 9.856, 13.602], [4.343, 5.45, 5.822], [10.31, 6.876, 9.298], [5.794, 6.23, 11.36], [6.527, 3.569, 10.427], [2.406, 5.971, 12.604], [3.998, 2.728, 10.706], [2.808, 5.571, 10.121], [5.68, 9.951, 14.552], [1.712, 0.873, 5.443], [7.281, 10.379, 10.628], [5.414, 2.346, 12.823], [3.322, 3.903, 22.419], [2.243, 9.474, 17.464], [8.424, 10.843, 18.908], [8.523, 9.149, 24.373], [2.98, 10.972, 20.174], [9.82, 3.898, 24.001], [1.908, 9.151, 22.9], [4.572, 3.899, 24.003], [6.043, 10.899, 22.611], [8.077, 4.92, 17.542], [8.471, 3.086, 16.414], [8.572, 7.398, 22.415], [9.894, 10.712, 20.174], [8.522, 2.151, 24.373], [9.819, 7.398, 24.001], [9.821, 10.898, 24.002], [7.156, 2.149, 22.898], [9.226, 4.523, 14.864], [9.972, 2.043, 20.794], [2.874, 3.93, 20.048], [7.124, 9.018, 20.679], [8.572, 10.897, 22.416], [3.274, 9.152, 24.376], [6.205, 3.858, 19.986], [3.267, 0.65, 18.088], [3.273, 5.655, 24.377], [1.907, 5.652, 22.902], [8.235, 7.297, 20.209], [9.819, 8.677, 20.396], [0.464, 5.649, 24.423], [3.273, 2.152, 24.376], [8.523, 5.65, 24.374], [0.794, 7.401, 22.612], [1.954, 10.177, 15.699], [8.573, 3.899, 22.415], [5.716, 9.148, 24.421], [8.324, 3.946, 19.298], [6.045, 3.898, 22.612], [4.558, 2.361, 19.748], [4.571, 10.898, 24.002], [4.532, 2.297, 17.588], [0.975, 10.658, 18.936], [5.715, 2.148, 24.424], [5.986, 0.723, 18.062], [0.794, 3.899, 22.614], [0.794, 10.901, 22.613], [7.158, 5.649, 22.898], [0.185, 3.274, 14.472], [1.906, 2.15, 22.902], [0.922, 7.444, 20.174], [1.239, 7.786, 18.277], [7.156, 9.149, 22.898], [6.486, 10.888, 19.951], [4.594, 4.954, 20.148], [3.16, 3.81, 18.05], [3.322, 10.9, 22.418], [4.57, 7.398, 24.001], [6.043, 7.398, 22.611], [3.323, 7.402, 22.417], [7.065, 5.721, 20.815], [5.722, 1.92, 15.859], [0.465, 9.149, 24.425], [3.695, 8.189, 17.268], [2.157, 2.159, 20.833], [9.873, 3.952, 20.52], [6.094, 3.84, 17.945], [0.882, 3.975, 19.284], [0.465, 2.148, 24.425], [2.091, 9.116, 20.753], [5.715, 5.648, 24.423], [7.641, 6.804, 18.333], [7.28, 5.418, 15.711], [8.882, 10.464, 10.947], [4.706, 10.069, 20.199], [6.003, 7.732, 16.197], [8.21, 0.266, 14.08], [3.294, 2.477, 15.852], [6.007, 3.78, 14.708], [9.873, 6.102, 20.312], [7.676, 1.003, 16.551], [2.072, 5.818, 20.743], [3.635, 0.903, 14.423], [9.706, 2.023, 12.792], [4.209, 5.667, 14.567], [2.091, 2.089, 12.625], [9.892, 5.242, 16.702], [0.871, 2.379, 17.11], [4.62, 7.47, 20.117], [9.185, 6.176, 13.688], [2.061, 5.806, 16.66]]}, "run_times": ["melt and quench of 2 cells with the learned potential PET-MAD, 64 runs (162 atoms): 2,928 to 5,736 s each on 4 vCPUs (AMD EPYC, Intel Xeon).", "r²SCAN relaxation, 128 runs (162 atoms): 255 to 2,929 s each on 16 vCPUs (AMD EPYC, Intel Xeon).", "HSE06 single point, 4 runs (162 atoms): 498 to 577 s each on 16 vCPUs (AMD EPYC)."]}